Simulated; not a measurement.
{"formula": "CrFeNi2", "space_group": "P4/mmm", "property": "magnetic moments under pressure", "method": {"name": "r²SCAN, from cells of slightly less and more volume with the shape and atoms relaxed, at 0 K", "program": "dft", "known_error": "In our tests of r²SCAN on three strongly magnetic metals, the net moment's fall with pressure was within 12% of the measured one in two of them, but three times too small in YFe₂, and in 29 crystals whose d ln m/d ln V was 1 or more, another meta-GGA found no magnetic order in half, and typically differed by a factor of two in the rest."}, "notes": ["The remaining notes are on the crystal's structure and ground state.", "r²SCAN puts the magnetic metals Cr, Fe and Co too low in energy beside many of their compounds, so one that has been made can seem unstable, most of all where that element is among its competing phases.", "r²SCAN can give a metal moments that are too large, or that the real one lacks, and can choose the wrong order."], "values": {"log_moment_slope_with_log_volume": 1.01, "hydrostatic_bulk_modulus_GPa": 174}, "structure": {"cell": {"a": 3.591, "c": 3.542}, "sites": [["Cr", "1a", 0, 0, 0], ["Fe", "1c", 0.5, 0.5, 0], ["Ni", "2e", 0, 0.5, 0.5]], "relaxed_in": "r²SCAN", "starting_structure": "a calculated one from the Alexandria database"}, "ground_state": {"method": "r²SCAN", "program": "dft", "energy_above_hull_meV_per_atom": 83, "magnetic_order": "ferrimagnetic"}, "notes_on_the_results": {"notes": ["With 2% less and more volume (steps of 0.02 in ln V), and the shape and atoms relaxed, in the same magnetic order, the pressure changes by +3.65 and −3.33 GPa, which is a bulk modulus of 174 GPa. Each 1% of volume changes a by 0.38% and c by 0.23%.", "The integral of the spin density's size, which is 1.64 μB per atom, changes by −2.04% when squeezed and by +2.00% when stretched, so d ln m/d ln V is 1.01. The net moment changes by +0.002 and −0.002 μB per formula unit."]}, "run_times": {"this_property": ["r²SCAN relaxation in a fixed cell, 5 runs (4 atoms, 4,394 k-points, spin-polarised, 1 step): 8 to 18 s each on 16 vCPUs, summing to 55 s."]}}